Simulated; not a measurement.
{"formula": "SrMg2Sb2", "space_group": "P-3m1", "property": "point defect", "of": {"defect": "C on Sb's site"}, "method": {"name": "HSE06 supercell at one k-point, with the atoms held where r²SCAN+rVV10 left them after a search in PBEsol, and corrected for its size", "program": "VASP 6.6.1, with our DFT code for the band gap and the permittivities, and pydefect 0.10.1 for the correction"}, "notes": ["Charges from +1 to −1 were calculated, in a supercell of 50 atoms whose images lie 11.3 Å apart. There, at one mean-value k-point, away from Γ, VASP relaxed ten defect structures with PBEsol, and then, with r²SCAN+rVV10, the best at each charge that the defect held. A relaxation stops, often at its first step in the second functional, once it is predicted to gain under 4 meV more in the first or 8 meV in the second, and that gain is counted. One that runs out of steps may have up to 50 meV left. The size correction (after Kumagai and Oba) uses a static permittivity of 13.2 to 14.6 by axis.", "Only the nearest neighbours are listed, so longer bonds may be left out.", "The remaining notes are on the crystal's structure and ground state.", "The gap in r²SCAN+rVV10 is typically 20 to 30% too narrow, by our tests.", "With spin–orbit coupling a gap in r²SCAN+rVV10 is usually too narrow, so it needn't be nearer the real one than the gap without."], "caution": "Some of these results are doubtful; see the notes after them.", "values": {"host_band_gap_eV": 1.5, "stable_charges": [0, -1], "transition_levels": [{"charges": "0/-1", "above_valence_band_eV": null, "below_conduction_band_eV": null}]}, "structure": {"cell": {"a": 4.708, "c": 7.821}, "sites": [["Sr", "1a", 0, 0, 0], ["Mg", "2d", "1/3", "2/3", 0.3723], ["Sb", "2d", "1/3", "2/3", 0.7429]], "relaxed_in": "r²SCAN+rVV10", "starting_structure": "a measured one from the Crystallography Open Database"}, "ground_state": {"method": "r²SCAN+rVV10", "program": "our DFT code", "energy_above_hull_meV_per_atom": 0, "magnetic_order": "none"}, "notes_on_the_results": {"notes": ["VASP then ran HSE06 on two of the defect's structures and on the perfect cell, with the atoms held. Those are the states that were stable in r²SCAN or might become so, and the hybrid hasn't tested any other charge. The valence-band top is the perfect cell's highest level, moved by r²SCAN's step from its k-point to the true top, and the gap of 1.5 eV is HSE06's by our DFT code. These values leave out spin–orbit coupling, which narrows the ground state's gap by 0.21 eV.", "A carrier is widely spread in the hybrid. In so small a cell its exchange with itself and the size correction then make its level too deep, so that isn't settled. In our tests such acceptors came out 0.15 to 0.35 eV deeper than measured.", "As the Fermi level rises through the gap, the defect's charge goes from 0 to −1. (0/−1) isn't settled, and came out 0.16 eV above the valence-band top and 1.34 eV below the conduction-band bottom. No positive state was found to be stable in the gap.", "Counting from the valence-band top, the study from r²SCAN+rVV10's energies, in the same gap, has (0/−1) shallow, about 0.035 eV from the valence-band top by a hydrogen-like model.", "At a charge of −1, it has 4 Mg at 2.22 to 2.34 Å and 3 Sr at 3.46 Å, where Sb had 4 Mg at 2.86 to 2.90 Å and 3 Sr at 3.38 Å, and lies 0.4 Å off the site. At a charge of 0, with one unpaired electron, it has 4 Mg at 2.23 to 2.34 Å and 3 Sr at 3.49 Å, where Sb had 4 Mg at 2.86 to 2.90 Å and 3 Sr at 3.38 Å, and lies 0.4 Å off the site.", "At a charge of 0 a carrier has a wide orbital, which in so small a cell gains up to 0.09 eV too much by exchange with itself, so it may be bound that much less."], "on_the_method": {"known_error": "Only two deep acceptors' levels were checked, which were 0.06 and 0.13 eV deeper than measured."}}, "run_times": {"this_property": ["Our DFT code, r²SCAN single point, 2 runs (5 atoms): 5 s (75 k-points) and 7 s (288 k-points) on 4 vCPUs (AMD EPYC).", "Our DFT code, r²SCAN single point with band energies, 2 runs (5 atoms, 75 k-points): 6 s (bands at 22 k-points) and 9 s (bands at 68 k-points) on 4 vCPUs (AMD EPYC).", "Our DFT code, HSE06 single point with band energies (5 atoms, 144 k-points, bands at 1 k-point): 16 s on 16 vCPUs (AMD EPYC).", "Our DFT code, r²SCAN single point with band energies (5 atoms, 144 k-points, bands at 4 k-points): 3 s on 4 vCPUs (AMD EPYC).", "Our DFT code, r²SCAN DFPT Γ-point phonons, permittivity and Born charges with their ground state (5 atoms, 144 k-points, 405-point k-mesh for the density and further k-points of its own for the field's response): 48 s on 16 vCPUs (Intel Xeon).", "pydefect, finite-size charge corrections, 10 runs: 2 to 4 s each on 4 vCPUs (AMD EPYC), summing to 23 s.", "Its runs, timed or not, include those on the perfect crystal, and the semilocal search for the defect's structures."]}}